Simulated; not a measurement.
{"formula": "CaSiO3", "space_group": "P-1", "property": "point defect", "of": {"defect": "Cl on O's site", "site": ["O", "2i", 0.4124, 0.3836, 0.4058]}, "method": {"name": "DD-RSH-CAM supercell at one k-point, with the atoms relaxed from where r²SCAN left them after a search in PBEsol, and corrected for its size, with r²SCAN's changes of energy in a larger supercell of 180 atoms", "program": "VASP 6.6.1, with our DFT code for the band gap and the permittivities, and pydefect 0.10.1 for the correction", "known_error": "Seventeen donors' levels were 0.19 eV from measured ones on average, but the six deeper than 0.1 eV were 0.4 off and the worst 1.7; those tests had no larger supercell and no relaxation in the hybrid."}, "notes": ["In our tests on nine oxides of Zn, Cd or main-group metals, DD-RSH-CAM's gap was always wider than the measured one, by 0.7 eV on average. So this gap may be too wide, and levels may lie nearer one edge or both than is given.", "The remaining notes are on the crystal's structure and ground state.", "A real form can lie above another if it is made at high pressure or temperature. DFT can also misrank two forms, as r²SCAN puts rutile above anatase, and hcp Co above bcc.", "The gap in r²SCAN is typically 20 to 30% too narrow, by our tests."], "structure": {"cell": {"a": 6.654, "b": 6.696, "c": 9.274, "alpha": 69.76, "beta": 83.46, "gamma": 75.98}, "sites": [["Ca", "2i", 0.074, 0.4217, 0.3353], ["Ca", "2i", 0.2378, 0.2553, 0.0006], ["Ca", "2i", 0.4098, 0.768, 0.3525], ["Si", "2i", 0.0432, 0.0218, 0.6986], ["Si", "2i", 0.2704, 0.7737, 0.9844], ["Si", "2i", 0.3929, 0.6609, 0.7063], ["O", "2i", 0.0428, 0.7306, 0.4037], ["O", "2i", 0.1282, 0.6002, 0.0602], ["O", "2i", 0.1367, 0.0044, 0.8627], ["O", "2i", 0.1394, 0.1107, 0.2641], ["O", "2i", 0.2454, 0.9011, 0.6133], ["O", "2i", 0.2677, 0.471, 0.7432], ["O", "2i", 0.3858, 0.8434, 0.0947], ["O", "2i", 0.4124, 0.3836, 0.4058], ["O", "2i", 0.4537, 0.6899, 0.8648]], "relaxed_in": "r²SCAN", "starting_structure": "a measured one from the Crystallography Open Database"}, "values": {"host_band_gap_eV": 8.87, "stable_charges": [1, -1], "transition_levels": [{"charges": "+1/-1", "above_valence_band_eV": 6.39, "below_conduction_band_eV": 2.48}]}, "ground_state": {"method": "r²SCAN", "program": "our DFT code", "energy_above_hull_meV_per_atom": 14, "magnetic_order": "none"}, "notes_on_the_results": {"notes": ["Charges from +1 to −1 were calculated, in a supercell of 90 atoms whose images lie 10.5 Å apart. There, at one mean-value k-point, away from Γ, VASP relaxed 30 defect structures with PBEsol, and then, with r²SCAN, the best at each charge that the defect held. A relaxation stops, often at its first step in the second functional, once it is predicted to gain under 4 meV more in the first or 8 meV in the second, and that gain is counted. One that runs out of steps may have up to 50 meV left. The size correction (after Kumagai and Oba) uses a static permittivity of 7.9 to 9.8 by axis. Each of three sites of O had its own search through the charges. The numbers here are for the site O8, on which the defect costs least in r²SCAN, to within 0.05 eV, at a charge of −1. Of the nine sites that O has, only three were calculated.", "VASP then relaxed the perfect cell and three of the defect's structures in DD-RSH-CAM, on the same lattice. The perfect cell's atoms moved by up to 0.07 Å, which gained 0.61 eV, and the defect's structures were given the same moves beforehand. The valence-band top is the perfect cell's highest level, moved by r²SCAN's step from its k-point to the true top. The gap of 8.87 eV is DD-RSH-CAM's by our DFT code on r²SCAN's structure, plus the 0.01 eV by which relaxing widened it at the cell's k-point. DD-RSH-CAM's share of exact exchange falls from 100% at short range to 36% at long range, which is the inverse of the crystal's electronic permittivity, and is half way between at 0.3 Å.", "With r²SCAN, VASP also relaxed the states that are stable or nearly so in a larger supercell, of 180 atoms whose images lie 13.3 Å apart, and corrected them likewise. That changed their energies by −0.03 eV at +1, +0.03 eV at 0 and −0.01 eV at −1. DD-RSH-CAM wasn't run in that cell, and its energies at those charges are given the same changes.", "As the Fermi level rises through the gap, the defect's charge goes from +1 to −1. (+1/−1) lies 6.39 eV above the valence-band top and 2.48 eV below the conduction-band bottom. It takes more than one electron at once (negative U), and there the charge 0 lies 0.49 eV higher.", "Counting from the valence-band top, the study from r²SCAN's energies, in HSE06's gap of 6.6 eV, has (+1/−1) at 4.70 eV. That puts (+1/−1) 1.89 eV below HSE06's conduction-band bottom.", "At a charge of +1, it has 1 Si at 2.07 Å and 2 Ca at 2.62 to 2.67 Å, where O had 1 Si at 1.59 Å and 3 Ca at 2.37 to 2.46 Å (of which 1 Ca is now 3.04 Å away), and lies 0.4 Å off the site. At a charge of −1, it has 3 Ca at 2.66 to 2.91 Å, 4 O at 2.69 to 3.04 Å and 2 Si at 2.80 to 3.05 Å, where O had 1 Si at 1.59 Å, 3 Ca at 2.37 to 2.46 Å and 1 O at 2.61 Å (of which 1 Ca is now 4.70 Å away), and lies 2.0 Å off the site, and 2 O atoms have moved 0.7 to 0.8 Å off their sites.", "The defect's own relaxation in DD-RSH-CAM gained 0.04 eV at +1, 0.05 eV at 0 and 0.07 eV at −1.", "The following capture's numbers are only for information, and aren't settled, since one of its two states isn't counted as stable. At a charge of −1 the defect can capture a hole from the valence-band top, which frees 5.90 eV. The atoms then move, by 4.3 amu^½ Å in mass-weighted distance, and give 1.89 eV to phonons, so the emission peaks at 4.01 eV. Of that relaxation, 0.47 eV is the correction for the cell's size, mostly for the ions' polarisation beyond it. The motion and its forces are only those within the cell. By the forces that set off that motion, the phonons' mean energy is 69 meV, and so the Huang–Rhys factor is 28. That makes the band 0.85 eV wide at half its height in the cold, and 0.91 eV at 300 K. The two states' parabolas cross 2.1 eV up, which is the classical barrier to capture without light. Any error in DD-RSH-CAM's gap passes into these energies. This capture is at the level (0/−1), 5.90 eV above the valence-band top and 2.97 eV below the conduction-band bottom. That isn't among the levels above, since the state at a charge of 0 misses being stable by 0.49 eV where it comes nearest. In that state, with one unpaired electron and 83% of the atoms' spin on one Si, one Cl and one O, it has 1 Si at 2.45 Å, 3 Ca at 2.71 to 3.02 Å and 3 O at 2.72 to 2.98 Å, where O had 1 Si at 1.59 Å, 3 Ca at 2.37 to 2.46 Å and 1 O at 2.61 Å (of which 1 Ca is now 4.39 Å away), and lies 1.6 Å off the site.", "The levels on the other sites are only for information, and are from r²SCAN's energies in the first supercell, counted from HSE06's valence-band top. On O2 it costs 0.45 eV less in mid-gap, and has (+1/−1) at 5.22 eV. On O9 it costs 1.02 eV more in mid-gap, and has (+1/−1) at 4.40 eV.", "At a charge of −1 it has moved so far that it is really an interstitial beside a vacancy. Only the nearest neighbours are listed, so longer bonds may be left out. An element's sites are numbered in the order in which the structure lists them.", "The remaining notes are on the crystal's structure and ground state.", "The crystal lies 14 meV per atom above another structure of this formula, a measured one (COD 9005777) in space group P-1 too but with its atoms arranged differently."]}, "run_times": {"this_property": ["Our DFT code, r²SCAN DFPT permittivity and Born charges with their ground state (30 atoms, 32 k-points, further k-points of its own for the field's response): 17 s on 16 vCPUs (AMD EPYC).", "Our DFT code, RPA@r²SCAN dielectric matrix at one q-point with its ground state (30 atoms, 2 k-points, 1,568 empty bands, 150 eV screening cutoff): 45 s on 16 vCPUs (AMD EPYC).", "Our DFT code, DD-RSH-CAM single point (30 atoms, 18 k-points): 2.1 min on 16 vCPUs (AMD EPYC).", "Our DFT code, DD-RSH-CAM's screened stand-in single point with band energies (30 atoms, 18 k-points, bands at 6 k-points): 3.5 min on 16 vCPUs (AMD EPYC).", "Our DFT code, r²SCAN single point (30 atoms, 32 k-points): 10 s on 16 vCPUs (AMD EPYC).", "Our DFT code, HSE06 single point with band energies (30 atoms, 18 k-points, bands at 6 k-points): 2.8 min on 16 vCPUs (AMD EPYC).", "Our DFT code, r²SCAN single point with band energies (30 atoms, 60 k-points, bands at 4 k-points): 13 s on 16 vCPUs (AMD EPYC).", "Our DFT code, r²SCAN DFPT Γ-point phonons, permittivity and Born charges with their ground state (30 atoms, 32 k-points, further k-points of its own for the field's response): 1.9 min on 16 vCPUs (AMD EPYC).", "pydefect, finite-size charge corrections, 31 runs: 1 to 4 s each on 4 vCPUs, summing to 80 s.", "Its runs, timed or not, include those on the perfect crystal, and the semilocal search for the defect's structures."]}}